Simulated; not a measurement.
{"formula": "Cu6InGe", "space_group": "P-6m2", "property": "orbital make-up of the electronic states", "method": {"name": "r²SCAN, with Löwdin's projections of the states", "program": "our DFT code", "known_error": "In our tests on 61 crystals, our DFT code and VASP agreed within 0.05 eV on a centre and 1 point on a share nine times in ten, but another choice of orbitals often changes a share by 10 to 60% of itself, and typically moves a centre by 0.1 eV, or by 0.3 for an early metal's d and 0.7 for a metal's p."}, "notes": ["Our DFT code projects the states on free atoms' orbitals, made orthogonal by Löwdin's method, and our own script averages over energy, so counts and shares are approximate.", "A shell's centre is the mean energy of the middle 80% of its filled states, over all its element's atoms, and its marks are the means around their 10% and 90% points. Its count includes its share of the bonds, so a formally empty shell has one too.", "Energies are from the Fermi level, and states are counted down to −12 eV, or −17 for In 5s, In 5p, Ge 4s and Ge 4p. A shell may have gaps between its marks, so its centre is a mean and needn't be a level. Weight in a distant band can pull a mark far out, and the centre too.", "Densities of states are of both spins, and are converged to about 5%, except beside narrow peaks and in dips. Those at the Fermi level are averaged over about 0.1 eV, so beside a steep edge they take in its tail.", "The rest of the states lies in shells that aren't named, such as most elements' outer s, or in no orbital, as between the atoms. Most metals' empty p shells aren't projected on, so their neighbours' counts and shares take in part of that weight.", "These states are calculated without spin–orbit coupling, which would split In 5p."], "structure": {"cell": {"a": 5.364, "c": 4.22}, "sites": [["Cu", "3j", 0.5024, 0.4976, 0], ["Cu", "3k", 0.8237, 0.1763, 0.5], ["In", "1a", 0, 0, 0], ["Ge", "1d", "1/3", "2/3", 0.5]], "relaxed_in": "r²SCAN", "starting_structure": "a calculated one from the Alexandria database"}, "values": {"filled_shells": {"Cu 3d": {"electrons_per_atom": 9.8, "centre_eV": -3.28, "lower_mark_eV": -4.6, "upper_mark_eV": -2.2}, "In 5s": {"electrons_per_atom": 1.3, "centre_eV": -6.62, "lower_mark_eV": -9.1, "upper_mark_eV": -1.4}, "In 5p": {"electrons_per_atom": 2.8, "centre_eV": -3.78, "lower_mark_eV": -7.7, "upper_mark_eV": -0.5}, "Ge 4s": {"electrons_per_atom": 1.6, "centre_eV": -8.78, "lower_mark_eV": -11.1, "upper_mark_eV": -1.8}, "Ge 4p": {"electrons_per_atom": 3.3, "centre_eV": -4.04, "lower_mark_eV": -7.2, "upper_mark_eV": -0.7}}, "states_at_the_fermi_level_per_eV_per_atom": 0.29, "mean_states_per_eV_per_atom_in_ranges_from_the_fermi_level": {"−1.5 to 0 eV": 0.37, "−0.3 to 0 eV": 0.31, "0 to 0.3 eV": 0.28, "0 to 1.5 eV": 0.24}, "shares_at_the_fermi_level_percent": {"Cu 3d": 27, "In 5p": 22, "Ge 4p": 19, "Ge 4s": 3, "In 5s": 3, "the rest": 25}, "states_at_the_fermi_level_per_eV_per_atom_of_its_element": {"Cu 3d": 0.11, "In 5s": 0.08, "In 5p": 0.52, "Ge 4s": 0.081, "Ge 4p": 0.45}}, "ground_state": {"method": "r²SCAN", "program": "our DFT code", "energy_above_hull_meV_per_atom": 42, "magnetic_order": "none"}, "notes_on_the_results": {"notes": ["Within 1.5 eV of the Fermi level the density of states, per eV and atom and averaged over about 0.1 eV, is highest (0.57) at the lower end of that range. Within 1.5 eV of the Fermi level it is lowest (0.19) at the upper end of that range.", "The remaining notes are on the crystal's structure and ground state.", "Another structure of this formula, one from Alexandria in space group Pmm2, lies 11 meV per atom below the crystal."]}, "run_times": {"this_property": ["Our DFT code, r²SCAN single point with density of states (8 atoms, 576 k-points, 3,136-point k-mesh for the density of states): 2.4 min on 4 vCPUs (Intel Xeon)."]}}